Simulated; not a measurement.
{"material": "amorphous In₀.₇Ti₀.₃O₁N₀.₄₃ on 4H-SiC", "family": "amorphous insulators on GaN and silicon carbide", "design": {"channel": "4H-SiC", "host": "In", "guest": "Ti", "share": 0.3, "nitrogen": 0.3}, "what": "one cell of amorphous In₀.₇Ti₀.₃O₁N₀.₄₃", "formula": "In32Ti14N20O46", "method": "Quenched from the melt with the learned potential PET-MAD, which also gave the vibrations, and relaxed with its cell in r²SCAN (our DFT code). The gap with vibrations is from one snapshot, so its difference from the gap at rest is noisy. A gap is at Γ. It passes over one filled level for every 20 anions, and up to as many empty ones that are spread over fewer than ten atoms. The optical permittivity is from r²SCAN in VASP.", "check_against_measurements": {"summary": "Barriers for holes were compared with 18 photoemission values from three groups, mostly of simple oxides on GaN. A change of insulator within one group's values was 0.63 eV off, against 1.03 eV for predicting no change, but among the metal oxides alone it was hardly better than predicting no change. Barriers for electrons failed the same check (1.6 eV off, no better than no change), and oxynitrides, the interface's own dipole and the other properties are unchecked.", "properties": {"barrier for holes": {"bar": "missed, with an error in a change of 0.63 eV, where 0.5 was allowed and predicting no change gives 1.03", "least_change_taken_as_resolved": "0.65 eV"}}, "failed": {"barrier for electrons": "an error in a change of 1.63 eV, against a bar of 0.50 and 1.60 for predicting no change"}}, "caveats": ["By our own rule, a cell is partly crystallised if its cations' strongest Bragg peak is over half a perfect crystal's. Glassy ones have 0.15 to 0.4 of it, and some lie between.", "The hybrid's gaps of these glasses can miss those of real films by about 2 eV either way. Silica's is 9.9 eV against a measured 8.9 (Afanas'ev and Stesmans, 2000), and MgO's barriers on GaN are 2.3 eV for holes and 0.1 for electrons, against a measured 1.2 and 2.8 (Supardan and colleagues, 2019)."], "caution": "Some of these results are doubtful; see the notes after them.", "quench_ps": 13.8, "partly_crystallised": false, "density_g_cm3": 5.535, "optical_permittivity_zz": 12.408, "gap_ev": {"r2scan": 2.296, "hse06": 3.089, "dielectric_dependent_pbe0": 2.55, "dielectric_dependent_pbe0_with_vibrations": 2.392}, "cations": {"In": {"anions_around": 4.656, "median_bond_angstrom": 2.166}, "Ti": {"anions_around": 5.071, "median_bond_angstrom": 1.948}}, "largest_force_left_ev_angstrom": 0.057, "structure_from_learned_potential": {"lattice_angstrom": [[11.682, 0.0, 0.0], [0.0, 11.682, 0.0], [0.0, 0.0, 11.682]], "sites_fractional": [["O", 0.9381, 0.9199, 0.9468], ["In", 0.3107, 0.8946, 0.9868], ["In", 0.5735, 0.1997, 0.8678], ["In", 0.4516, 0.6736, 0.936], ["In", 0.701, 0.1451, 0.1162], ["O", 0.7848, 0.8948, 0.7909], ["O", 0.7536, 0.2566, 0.5123], ["N", 0.7259, 0.4763, 0.4356], ["In", 0.6815, 0.1272, 0.6438], ["N", 0.1366, 0.5225, 0.0581], ["O", 0.935, 0.7708, 0.6627], ["Ti", 0.1119, 0.6705, 0.9675], ["In", 0.2268, 0.2833, 0.5758], ["O", 0.1503, 0.9336, 0.5933], ["N", 0.2688, 0.7135, 0.0062], ["O", 0.5482, 0.7881, 0.7214], ["O", 0.9809, 0.1033, 0.3796], ["O", 0.3812, 0.6067, 0.7754], ["O", 0.3699, 0.4507, 0.2097], ["In", 0.7015, 0.8793, 0.2257], ["In", 0.9895, 0.634, 0.2325], ["In", 0.1529, 0.0847, 0.1073], ["In", 0.0083, 0.0614, 0.561], ["In", 0.5236, 0.9659, 0.4535], ["O", 0.4332, 0.8696, 0.3395], ["O", 0.0049, 0.9978, 0.7479], ["Ti", 0.8519, 0.3856, 0.4875], ["N", 0.5313, 0.1182, 0.3489], ["O", 0.2567, 0.084, 0.7236], ["In", 0.7818, 0.653, 0.41], ["O", 0.919, 0.921, 0.4915], ["In", 0.2627, 0.8523, 0.2778], ["O", 0.0093, 0.988, 0.161], ["O", 0.1058, 0.8043, 0.8324], ["N", 0.065, 0.2196, 0.6125], ["O", 0.9371, 0.6643, 0.879], ["Ti", 0.2879, 0.5822, 0.1223], ["N", 0.9375, 0.4381, 0.6187], ["Ti", 0.9744, 0.9483, 0.3201], ["O", 0.4666, 0.6233, 0.4572], ["In", 0.4919, 0.707, 0.2893], ["O", 0.8324, 0.5565, 0.1691], ["In", 0.948, 0.2287, 0.2602], ["In", 0.0676, 0.5172, 0.5004], ["Ti", 0.6397, 0.4789, 0.837], ["O", 0.6047, 0.4671, 0.1444], ["O", 0.2521, 0.3023, 0.9566], ["N", 0.2984, 0.9794, 0.1474], ["In", 0.2315, 0.7, 0.733], ["In", 0.6849, 0.6449, 0.0984], ["N", 0.0313, 0.7387, 0.0874], ["O", 0.6254, 0.6111, 0.9205], ["N", 0.7165, 0.1047, 0.9427], ["O", 0.7881, 0.0287, 0.2486], ["O", 0.5043, 0.6918, 0.1071], ["In", 0.5465, 0.6575, 0.6089], ["Ti", 0.9568, 0.2855, 0.7036], ["O", 0.887, 0.826, 0.2521], ["O", 0.5948, 0.2683, 0.6987], ["N", 0.1092, 0.8764, 0.3563], ["N", 0.3113, 0.1404, 0.4932], ["O", 0.4837, 0.8654, 0.9203], ["N", 0.9656, 0.6423, 0.4133], ["O", 0.415, 0.1314, 0.9086], ["Ti", 0.9319, 0.8576, 0.0926], ["O", 0.5535, 0.3717, 0.9252], ["O", 0.5698, 0.0286, 0.7624], ["In", 0.868, 0.0579, 0.8533], ["In", 0.6082, 0.3821, 0.554], ["In", 0.7815, 0.8694, 0.6062], ["N", 0.6694, 0.7139, 0.2803], ["O", 0.7831, 0.4493, 0.8339], ["O", 0.1641, 0.6603, 0.5763], ["O", 0.4642, 0.3562, 0.452], ["O", 0.1437, 0.5606, 0.827], ["O", 0.3845, 0.5004, 0.0004], ["In", 0.7428, 0.4287, 0.2552], ["In", 0.295, 0.4539, 0.8456], ["In", 0.082, 0.3525, 0.001], ["Ti", 0.9377, 0.8056, 0.8128], ["O", 0.6974, 0.7284, 0.5461], ["N", 0.2087, 0.4141, 0.441], ["O", 0.9513, 0.3762, 0.37], ["Ti", 0.4863, 0.3922, 0.0872], ["N", 0.1382, 0.5262, 0.1827], ["N", 0.6883, 0.0038, 0.516], ["O", 0.3121, 0.6705, 0.2665], ["O", 0.3246, 0.2231, 0.262], ["O", 0.5913, 0.5056, 0.6833], ["N", 0.0886, 0.2505, 0.1515], ["In", 0.0505, 0.785, 0.5078], ["In", 0.1963, 0.3574, 0.2586], ["In", 0.9526, 0.5077, 0.7943], ["Ti", 0.4103, 0.2155, 0.3914], ["N", 0.7705, 0.2545, 0.239], ["O", 0.305, 0.8681, 0.7827], ["O", 0.4165, 0.9318, 0.5931], ["O", 0.5903, 0.991, 0.1207], ["N", 0.0048, 0.3338, 0.8455], ["O", 0.5214, 0.2384, 0.1098], ["In", 0.3579, 0.5036, 0.3966], ["In", 0.6548, 0.9259, 0.9459], ["N", 0.1862, 0.0463, 0.9269], ["O", 0.7576, 0.8178, 0.0552], ["In", 0.4436, 0.0843, 0.1806], ["Ti", 0.2841, 0.0169, 0.5854], ["In", 0.7189, 0.1331, 0.3774], ["Ti", 0.4681, 0.9088, 0.7534], ["Ti", 0.1534, 0.9645, 0.7933], ["Ti", 0.2831, 0.1814, 0.8587], ["O", 0.844, 0.1647, 0.7113], ["O", 0.3016, 0.3108, 0.7388]]}, "structure_after_r2scan": {"lattice_angstrom": [[11.804, -0.147, -0.16], [-0.147, 11.526, 0.154], [-0.16, 0.154, 11.826]], "sites_fractional": [["O", 0.9401, 0.9167, 0.9391], ["In", 0.3038, 0.9002, 0.9939], ["In", 0.5669, 0.2039, 0.8383], ["In", 0.4522, 0.6785, 0.942], ["In", 0.6764, 0.1794, 0.091], ["O", 0.7996, 0.8866, 0.7665], ["O", 0.7897, 0.2288, 0.5005], ["N", 0.7323, 0.4567, 0.4298], ["In", 0.6895, 0.1235, 0.6292], ["N", 0.1307, 0.5205, 0.0657], ["O", 0.9473, 0.7622, 0.6542], ["Ti", 0.1121, 0.6665, 0.9681], ["In", 0.2246, 0.2814, 0.5841], ["O", 0.1519, 0.9363, 0.575], ["N", 0.2692, 0.7144, 0.0117], ["O", 0.5534, 0.7886, 0.7288], ["O", 0.0343, 0.0966, 0.362], ["O", 0.3773, 0.6157, 0.785], ["O", 0.3828, 0.4595, 0.2085], ["In", 0.7249, 0.8842, 0.2418], ["In", 0.9945, 0.64, 0.2383], ["In", 0.159, 0.0927, 0.115], ["In", 0.0201, 0.0633, 0.5445], ["In", 0.5176, 0.9624, 0.4598], ["O", 0.4392, 0.8692, 0.3343], ["O", 0.0053, 0.9946, 0.7422], ["Ti", 0.8642, 0.3682, 0.4779], ["N", 0.5191, 0.1246, 0.3622], ["O", 0.2343, 0.0938, 0.7282], ["In", 0.7837, 0.6394, 0.4161], ["O", 0.928, 0.9197, 0.4797], ["In", 0.2688, 0.8474, 0.2799], ["O", 0.0156, 0.9848, 0.1545], ["O", 0.1108, 0.807, 0.8369], ["N", 0.0568, 0.2234, 0.6073], ["O", 0.9429, 0.6632, 0.8724], ["Ti", 0.2858, 0.5776, 0.1278], ["N", 0.9307, 0.4325, 0.6163], ["Ti", 0.9907, 0.9422, 0.314], ["O", 0.4753, 0.6204, 0.4528], ["In", 0.5019, 0.7094, 0.2853], ["O", 0.8361, 0.5603, 0.1698], ["In", 0.9309, 0.1956, 0.2488], ["In", 0.07, 0.5152, 0.5138], ["Ti", 0.6357, 0.4881, 0.839], ["O", 0.6065, 0.4736, 0.1393], ["O", 0.249, 0.3025, 0.9598], ["N", 0.2994, 0.9831, 0.1535], ["In", 0.2304, 0.7078, 0.7378], ["In", 0.6909, 0.6524, 0.1005], ["N", 0.0305, 0.7351, 0.0823], ["O", 0.6233, 0.6166, 0.926], ["N", 0.6943, 0.0999, 0.9355], ["O", 0.8221, 0.0305, 0.2812], ["O", 0.5216, 0.7232, 0.1023], ["In", 0.5453, 0.6676, 0.6076], ["Ti", 0.9549, 0.2804, 0.7054], ["O", 0.8968, 0.8202, 0.2452], ["O", 0.6014, 0.2661, 0.6721], ["N", 0.1126, 0.8498, 0.3451], ["N", 0.3154, 0.1398, 0.5166], ["O", 0.468, 0.8751, 0.9188], ["N", 0.9659, 0.6325, 0.4163], ["O", 0.4149, 0.1361, 0.8987], ["Ti", 0.9357, 0.8565, 0.0851], ["O", 0.5538, 0.3699, 0.9163], ["O", 0.5605, 0.0363, 0.7408], ["In", 0.846, 0.0426, 0.8531], ["In", 0.6056, 0.3992, 0.549], ["In", 0.7912, 0.8652, 0.5896], ["N", 0.6781, 0.7131, 0.2846], ["O", 0.7773, 0.4561, 0.8351], ["O", 0.1682, 0.6589, 0.5824], ["O", 0.4564, 0.3627, 0.4544], ["O", 0.1446, 0.563, 0.8337], ["O", 0.3828, 0.5043, 0.0026], ["In", 0.7457, 0.4271, 0.2489], ["In", 0.2935, 0.4577, 0.8476], ["In", 0.0807, 0.3501, 0.0003], ["Ti", 0.9431, 0.8067, 0.7983], ["O", 0.7067, 0.7136, 0.5511], ["N", 0.2041, 0.416, 0.4481], ["O", 0.9587, 0.3551, 0.3593], ["Ti", 0.4785, 0.4014, 0.0945], ["N", 0.1371, 0.522, 0.1873], ["N", 0.6869, 0.9951, 0.507], ["O", 0.3204, 0.6675, 0.2639], ["O", 0.3029, 0.2299, 0.2822], ["O", 0.5839, 0.5103, 0.6851], ["N", 0.0727, 0.2461, 0.1499], ["In", 0.0546, 0.7796, 0.505], ["In", 0.1529, 0.3468, 0.2839], ["In", 0.9439, 0.5071, 0.7896], ["Ti", 0.3983, 0.2196, 0.4033], ["N", 0.7606, 0.2508, 0.228], ["O", 0.2999, 0.8867, 0.7655], ["O", 0.4125, 0.9175, 0.5911], ["O", 0.6016, 0.0072, 0.1507], ["N", 0.0058, 0.3365, 0.8426], ["O", 0.5057, 0.2443, 0.1184], ["In", 0.3524, 0.5061, 0.3933], ["In", 0.6245, 0.9303, 0.9894], ["N", 0.1868, 0.0475, 0.9367], ["O", 0.7581, 0.8319, 0.0635], ["In", 0.4434, 0.0837, 0.1995], ["Ti", 0.2854, 0.0092, 0.6056], ["In", 0.7053, 0.1319, 0.3666], ["Ti", 0.4705, 0.9083, 0.7513], ["Ti", 0.1449, 0.9715, 0.8031], ["Ti", 0.28, 0.184, 0.8617], ["O", 0.8357, 0.167, 0.7253], ["O", 0.2986, 0.3153, 0.7438]]}, "notes_on_the_results": {"known_limit": "Against 12 measured cases on GaN and SiC, ten of this method's conduction edges were within about 0.8 eV, as often high as low. MgO's was about 3 eV too low, and that of an oxide of Al and Ti 1.5 eV too high. So a change in the barrier for electrons between insulators was no better than predicting none. "}, "run_times": ["r²SCAN and HSE06 on the channel's crystal in our DFT code (8 atoms): 8 s on 16 vCPUs (Intel Xeon).", "melt, quench and vibrations of the glass with PET-MAD, 6 runs (112 atoms): 2,014 to 2,406 s each on 4 vCPUs (AMD EPYC).", "r²SCAN relaxation of the glass in our DFT code, 6 runs (112 atoms): 240 to 973 s each on 16 vCPUs (AMD EPYC, Intel Xeon).", "levels of the glass in our DFT code, once with HSE06 and twice with dielectric-dependent PBE0, 6 runs (112 atoms): 362 to 804 s each on 16 vCPUs (AMD EPYC, Intel Xeon).", "melt and quench of the insulator on the channel with PET-MAD, 10 runs (293 atoms): 785 to 4,073 s each on 16 vCPUs (AMD EPYC, Intel Xeon).", "r²SCAN relaxation of the stack in our DFT code, 10 runs (389 atoms): 314 to 1,133 s each on 16 vCPUs (AMD EPYC, Intel Xeon)."]}